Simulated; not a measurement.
{"material": "amorphous La₀.₆B₀.₄O₁.₅ on monolayer WS₂", "family": "amorphous insulators on monolayer channels", "design": {"channel": "WS2", "host": "La", "guest": "B", "share": 0.4, "nitrogen": 0}, "what": "one cell of amorphous La₀.₆B₀.₄O₁.₅", "formula": "La24B16O60", "method": "Quenched from the melt with the learned potential PET-MAD, which also gave the vibrations, and relaxed with its cell in r²SCAN (our DFT code). The gap with vibrations is from one snapshot, so its difference from the gap at rest is noisy. A gap is at Γ. It passes over one filled level for every 20 anions, and up to as many empty ones that are spread over fewer than ten atoms. The optical permittivity is from r²SCAN in VASP.", "check_against_measurements": {"summary": "This method failed its check, against 20 barriers for holes by photoemission on MoS₂ and WS₂ of one or more layers. A change of insulator was 1.31 eV off (root mean square), where 0.5 was allowed and predicting no change gives 1.28. The values were 1.0 eV off, and the worst, one each of TiO₂ and ZnO, 2.5 eV. Three changes of channel on silica were 0.95 eV off, against 0.57. Six conduction edges by internal photoemission were from 0.4 eV too low to 1.4 eV too high. These figures are from before hydrogen was tethered to the anions in the melt. The channel's gap, which the barrier for electrons subtracts, is unchecked, as are the density, the permittivity and the bonds.", "properties": {}}, "caveats": ["By our own rule, a cell is partly crystallised if its cations' strongest Bragg peak is over half a perfect crystal's. Glassy ones have 0.15 to 0.4 of it, and some lie between.", "The hybrid's gaps of these glasses can miss those of real films by about 2 eV either way. Silica's is 9.9 eV against a measured 8.9 (Afanas'ev and Stesmans, 2000)."], "quench_ps": 13.8, "partly_crystallised": false, "density_g_cm3": 5.14, "optical_permittivity_zz": 3.52, "gap_ev": {"r2scan": 4.481, "hse06": 5.634, "dielectric_dependent_pbe0": 6.695, "dielectric_dependent_pbe0_with_vibrations": 6.406}, "cations": {"B": {"anions_around": 3.0, "median_bond_angstrom": 1.373}, "La": {"anions_around": 7.417, "median_bond_angstrom": 2.525}}, "largest_force_left_ev_angstrom": 0.048, "structure_from_learned_potential": {"lattice_angstrom": [[11.386, 0.0, 0.0], [0.0, 11.386, 0.0], [0.0, 0.0, 11.386]], "sites_fractional": [["O", 0.8171, 0.8106, 0.7185], ["B", 0.3393, 0.7352, 0.5415], ["La", 0.0331, 0.9549, 0.7729], ["B", 0.7884, 0.5711, 0.0126], ["O", 0.0363, 0.4604, 0.9878], ["O", 0.9875, 0.2237, 0.0641], ["O", 0.2241, 0.6364, 0.8582], ["B", 0.4093, 0.2234, 0.0808], ["B", 0.1494, 0.6488, 0.7661], ["La", 0.1958, 0.81, 0.9965], ["O", 0.4609, 0.1768, 0.5115], ["O", 0.73, 0.5424, 0.3131], ["B", 0.6076, 0.5483, 0.72], ["La", 0.0806, 0.2349, 0.5646], ["O", 0.9386, 0.3536, 0.3912], ["O", 0.2245, 0.9346, 0.1641], ["O", 0.5359, 0.2425, 0.7837], ["O", 0.242, 0.2718, 0.357], ["La", 0.7799, 0.4325, 0.5123], ["O", 0.4118, 0.8124, 0.5951], ["La", 0.2351, 0.4541, 0.0269], ["B", 0.7054, 0.2296, 0.2836], ["O", 0.5529, 0.9626, 0.4594], ["O", 0.6778, 0.9601, 0.0598], ["O", 0.9075, 0.6254, 0.5343], ["La", 0.6038, 0.35, 0.9877], ["O", 0.7521, 0.2129, 0.9332], ["La", 0.1533, 0.1435, 0.1998], ["O", 0.7075, 0.1068, 0.2909], ["B", 0.2168, 0.3725, 0.2937], ["O", 0.1019, 0.7513, 0.7197], ["O", 0.4288, 0.996, 0.7819], ["La", 0.8969, 0.6079, 0.7359], ["O", 0.2891, 0.223, 0.0648], ["O", 0.1054, 0.4351, 0.4839], ["O", 0.3764, 0.8276, 0.9016], ["O", 0.8491, 0.6253, 0.1025], ["B", 0.3263, 0.9479, 0.2269], ["O", 0.2368, 0.3501, 0.8487], ["O", 0.6926, 0.7787, 0.4086], ["O", 0.7434, 0.2837, 0.1837], ["La", 0.8257, 0.1096, 0.0988], ["La", 0.6146, 0.9069, 0.2671], ["O", 0.6672, 0.2904, 0.6238], ["La", 0.9297, 0.4184, 0.1607], ["O", 0.8614, 0.8791, 0.2158], ["B", 0.9961, 0.0104, 0.4734], ["O", 0.3866, 0.357, 0.5791], ["O", 0.9736, 0.0523, 0.2464], ["B", 0.932, 0.9489, 0.2847], ["O", 0.2869, 0.1746, 0.625], ["O", 0.1775, 0.9934, 0.8934], ["La", 0.6173, 0.0616, 0.8716], ["O", 0.7286, 0.6384, 0.9297], ["O", 0.3192, 0.6222, 0.5747], ["O", 0.1319, 0.3649, 0.2086], ["O", 0.3368, 0.0463, 0.2964], ["O", 0.9144, 0.0835, 0.52], ["O", 0.4414, 0.4831, 0.9471], ["B", 0.3796, 0.2379, 0.5786], ["O", 0.5855, 0.6593, 0.1992], ["O", 0.114, 0.5487, 0.7061], ["O", 0.3153, 0.6516, 0.0908], ["O", 0.5206, 0.6228, 0.748], ["O", 0.825, 0.9787, 0.8424], ["La", 0.8169, 0.8168, 0.9998], ["La", 0.6795, 0.1106, 0.5121], ["La", 0.8573, 0.6986, 0.3379], ["La", 0.957, 0.3106, 0.8705], ["O", 0.6959, 0.581, 0.6461], ["B", 0.0205, 0.4422, 0.3997], ["La", 0.29, 0.1528, 0.8481], ["O", 0.7887, 0.4518, 0.9985], ["B", 0.4523, 0.8889, 0.832], ["O", 0.1129, 0.0272, 0.4946], ["B", 0.6179, 0.5802, 0.2883], ["O", 0.5271, 0.5367, 0.3573], ["O", 0.6671, 0.2884, 0.3816], ["B", 0.7825, 0.9216, 0.7442], ["La", 0.3489, 0.9945, 0.4998], ["O", 0.0561, 0.1681, 0.7498], ["La", 0.5002, 0.6741, 0.9665], ["O", 0.9579, 0.9125, 0.3998], ["O", 0.4155, 0.8649, 0.2247], ["O", 0.012, 0.5427, 0.3302], ["O", 0.6011, 0.4331, 0.7639], ["O", 0.4636, 0.2989, 0.1576], ["O", 0.5683, 0.8481, 0.8326], ["La", 0.3445, 0.4832, 0.7413], ["O", 0.9993, 0.8271, 0.9375], ["O", 0.895, 0.4101, 0.6898], ["O", 0.702, 0.9794, 0.6745], ["La", 0.1153, 0.6381, 0.5149], ["La", 0.617, 0.7907, 0.6022], ["B", 0.6017, 0.3168, 0.7183], ["O", 0.2905, 0.4681, 0.297], ["La", 0.453, 0.3408, 0.3656], ["O", 0.4764, 0.1631, 0.001], ["O", 0.2755, 0.7757, 0.4431], ["La", 0.373, 0.6615, 0.277]]}, "structure_after_r2scan": {"lattice_angstrom": [[11.341, 0.194, -0.341], [0.194, 11.576, 0.247], [-0.341, 0.247, 11.011]], "sites_fractional": [["O", 0.8213, 0.8071, 0.7396], ["B", 0.339, 0.7385, 0.5211], ["La", 0.0402, 0.9609, 0.7578], ["B", 0.7621, 0.5869, 0.0221], ["O", 0.9944, 0.464, 0.9391], ["O", 0.9823, 0.2189, 0.0674], ["O", 0.2715, 0.667, 0.8409], ["B", 0.4089, 0.2106, 0.0844], ["B", 0.1859, 0.6955, 0.752], ["La", 0.2057, 0.8217, 0.0136], ["O", 0.4619, 0.1716, 0.5217], ["O", 0.7349, 0.5325, 0.3048], ["B", 0.6147, 0.5384, 0.7239], ["La", 0.0877, 0.2626, 0.5676], ["O", 0.9508, 0.3722, 0.3976], ["O", 0.1965, 0.9413, 0.1884], ["O", 0.5337, 0.2373, 0.784], ["O", 0.2305, 0.2719, 0.3543], ["La", 0.7786, 0.4374, 0.5135], ["O", 0.4159, 0.8, 0.5888], ["La", 0.2224, 0.461, 0.0068], ["B", 0.7057, 0.2293, 0.2879], ["O", 0.5569, 0.9629, 0.4747], ["O", 0.6892, 0.9536, 0.065], ["O", 0.9023, 0.6359, 0.53], ["La", 0.5915, 0.3424, 0.9935], ["O", 0.7414, 0.2031, 0.9393], ["La", 0.148, 0.1476, 0.194], ["O", 0.6957, 0.1089, 0.2936], ["B", 0.2134, 0.371, 0.28], ["O", 0.1597, 0.7995, 0.6899], ["O", 0.4048, 0.9959, 0.7612], ["La", 0.9239, 0.5902, 0.7593], ["O", 0.2885, 0.2305, 0.0648], ["O", 0.1161, 0.4628, 0.4925], ["O", 0.3849, 0.8604, 0.9311], ["O", 0.8453, 0.6263, 0.1078], ["B", 0.311, 0.9351, 0.2351], ["O", 0.2313, 0.3599, 0.8261], ["O", 0.6633, 0.7799, 0.3773], ["O", 0.7512, 0.2814, 0.189], ["La", 0.8264, 0.0999, 0.1159], ["La", 0.5703, 0.9345, 0.266], ["O", 0.6822, 0.2813, 0.6395], ["La", 0.9151, 0.4237, 0.161], ["O", 0.921, 0.8722, 0.2053], ["B", 0.0018, 0.9966, 0.4913], ["O", 0.393, 0.3549, 0.5754], ["O", 0.9826, 0.0549, 0.2744], ["B", 0.9688, 0.9395, 0.2934], ["O", 0.2872, 0.1847, 0.6277], ["O", 0.1631, 0.0062, 0.9118], ["La", 0.611, 0.0519, 0.877], ["O", 0.7091, 0.6656, 0.939], ["O", 0.3208, 0.6225, 0.5357], ["O", 0.1238, 0.3756, 0.1902], ["O", 0.3559, 0.0247, 0.3001], ["O", 0.9038, 0.0408, 0.5396], ["O", 0.4291, 0.4755, 0.9438], ["B", 0.3835, 0.2379, 0.5832], ["O", 0.5632, 0.6123, 0.1778], ["O", 0.1237, 0.6012, 0.7074], ["O", 0.2916, 0.6387, 0.092], ["O", 0.5254, 0.6145, 0.7398], ["O", 0.8418, 0.9816, 0.8479], ["La", 0.8448, 0.813, 0.996], ["La", 0.6868, 0.1047, 0.5224], ["La", 0.8372, 0.7056, 0.3295], ["La", 0.9305, 0.2857, 0.8608], ["O", 0.7112, 0.5697, 0.6648], ["B", 0.0269, 0.4649, 0.404], ["La", 0.2778, 0.1566, 0.8502], ["O", 0.7455, 0.4711, 0.015], ["B", 0.4386, 0.896, 0.829], ["O", 0.1121, 0.0311, 0.5255], ["B", 0.6154, 0.555, 0.2807], ["O", 0.541, 0.5177, 0.3703], ["O", 0.6746, 0.2864, 0.388], ["B", 0.7898, 0.9189, 0.7554], ["La", 0.3473, 0.9931, 0.5251], ["O", 0.058, 0.1732, 0.7495], ["La", 0.4866, 0.6698, 0.9546], ["O", 0.9892, 0.8951, 0.4142], ["O", 0.3876, 0.8458, 0.205], ["O", 0.0082, 0.5584, 0.3217], ["O", 0.598, 0.4234, 0.7645], ["O", 0.4749, 0.2718, 0.1661], ["O", 0.5475, 0.8431, 0.8149], ["La", 0.3446, 0.4884, 0.7223], ["O", 0.0218, 0.7907, 0.9156], ["O", 0.9214, 0.4005, 0.6753], ["O", 0.6963, 0.9723, 0.6885], ["La", 0.1036, 0.6752, 0.5015], ["La", 0.6205, 0.7866, 0.6095], ["B", 0.605, 0.3081, 0.7233], ["O", 0.2968, 0.4542, 0.2786], ["La", 0.4559, 0.3318, 0.3677], ["O", 0.4669, 0.1444, 0.0047], ["O", 0.2716, 0.7951, 0.4257], ["La", 0.373, 0.6443, 0.2817]]}, "run_times": ["r²SCAN and HSE06 on the channel in our DFT code, 2 runs (3 to 12 atoms): 22 to 28 s each on 16 vCPUs (AMD EPYC, Intel Xeon).", "melt, quench and vibrations of the glass with PET-MAD, 6 runs (100 atoms): 2,052 to 2,520 s each on 4 vCPUs (AMD EPYC).", "r²SCAN relaxation of the glass in our DFT code, 6 runs (100 atoms): 241 to 827 s each on 16 vCPUs (AMD EPYC).", "levels of the glass in our DFT code, once with HSE06 and twice with dielectric-dependent PBE0, 6 runs (100 atoms): 228 to 467 s each on 16 vCPUs (AMD EPYC).", "melt and quench of the film with PET-MAD, 16 runs (127 atoms): 1,413 to 3,578 s each on 4 vCPUs (AMD EPYC).", "relaxation of the sheet on the film with PET-MAD and D3, 16 runs (163 atoms): 256 to 746 s each on 4 vCPUs (AMD EPYC, Intel Xeon).", "r²SCAN+rVV10 relaxation of the stack in our DFT code, 16 runs (163 atoms): 65 to 200 s each on 16 vCPUs (AMD EPYC)."]}